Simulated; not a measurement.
{"series": "CCHCH2CHC* + O* → CCHCHCHC* + OH*, on the clean faces of conductors", "what_changes": "the face", "about": "These values are gathered from the members' own records, and the series may have further members that aren't given here. A pair of members is compared in the methods that have both. The methods disagree on it if two put it in opposite orders, each by more than any stated margin, and it's otherwise too close to tell if one is within that margin. Signs are counted likewise. A percentage is null where the mean size is within the margin. Agreement between methods doesn't show that they're right.", "quantities": [{"quantity": "the reaction's energy, in eV", "methods_and_checks": ["Plane-wave PAW DFT. rev-vdW-DF2 made the structures and vibrations, from starts that learned potentials proposed, and r²SCAN+rVV10, optB88-vdW and RPBE are single points on those structures. optB88-vdW is close kin to rev-vdW-DF2, so their agreement shows little, and RPBE has no dispersion, so it binds large fragments too weakly. A star marks what is adsorbed. Each fragment is alone in its cell on a clean face, where a film that grows is crowded and rough. Energies are electronic, with no zero-point energy unless they say so. Against 9 binding energies of H, O and small molecules on Ru, Rh and Ir, derived from measurements, the mean absolute error was 0.33 eV (29% of the mean size) in rev-vdW-DF2, 0.49 (43%) in r²SCAN+rVV10, 0.33 (29%) in optB88-vdW and 0.29 (25%) in RPBE. In rev-vdW-DF2, all of them were too strong. RPBE's error is mostly that of NH₃ and two alkanes, which it binds too weakly or not at all. In rev-vdW-DF2, 7 differences between them of over 0.2 eV (0.61 on average) were 25% off, and 100% had the right sign. So rev-vdW-DF2 missed our pass mark (0.2 eV and 25%, with differences under 50% off and 85% right in sign). Trends between faces are barely tested. No measured case had a halogen, a precursor or a large ligand, or was on Mo or a compound."], "members": [{"member": "Ir(111)", "rev-vdW-DF2": 0.38, "r²SCAN+rVV10": 0.42, "optB88-vdW": 0.34, "RPBE": 0.34}, {"member": "Pt(111)", "rev-vdW-DF2": 0.15, "r²SCAN+rVV10": 0.36, "optB88-vdW": 0.04, "RPBE": -0.1}], "agreement": {"margin": 0.05, "all methods but RPBE": {"on_each_member's_sign": {"agree": 1, "disagree": 0, "too_close_to_tell": 1}, "on_each_pair's_order": {"agree": 1, "disagree": 0}}, "all methods": {"on_each_member's_sign": {"agree": 1, "disagree": 1}, "on_each_pair's_order": {"agree": 1, "disagree": 0}}, "r²SCAN+rVV10 against rev-vdW-DF2": {"on_each_member's_sign": {"agree": 2, "disagree": 0}, "on_each_pair's_order": {"agree": 1, "disagree": 0}, "mean_difference": 0.125, "mean_absolute_difference_as_percent_of_the_mean_size": 47.2, "mean_absolute_difference_in_changes_between_members_as_percent_of_their_mean_size": 73.9}, "optB88-vdW against rev-vdW-DF2": {"on_each_member's_sign": {"agree": 1, "disagree": 0, "too_close_to_tell": 1}, "on_each_pair's_order": {"agree": 1, "disagree": 0}, "mean_difference": -0.075, "mean_absolute_difference_as_percent_of_the_mean_size": 28.3, "mean_absolute_difference_in_changes_between_members_as_percent_of_their_mean_size": 30.4}, "RPBE against rev-vdW-DF2": {"on_each_member's_sign": {"agree": 1, "disagree": 1}, "on_each_pair's_order": {"agree": 1, "disagree": 0}, "mean_difference": -0.145, "mean_absolute_difference_as_percent_of_the_mean_size": 54.7, "mean_absolute_difference_in_changes_between_members_as_percent_of_their_mean_size": 91.3}}}, {"quantity": "the barrier, as the rise from the reactants to the highest of them, the top and the products, in eV", "methods_and_checks": ["Plane-wave PAW DFT. rev-vdW-DF2 made the structures and vibrations, from starts that learned potentials proposed, and r²SCAN+rVV10, optB88-vdW and RPBE are single points on those structures. optB88-vdW is close kin to rev-vdW-DF2, so their agreement shows little, and RPBE has no dispersion, so it binds large fragments too weakly. A star marks what is adsorbed. Each fragment is alone in its cell on a clean face, where a film that grows is crowded and rough. Energies are electronic, with no zero-point energy unless they say so. Against 15 barriers of small molecules on Ru, Rh, Ir and NiAl, derived from measurements (three are those of functionals that match molecular beams, one of them RPBE), the mean absolute error was 0.41 eV (46% of the mean size) in rev-vdW-DF2, 0.50 (55%) in r²SCAN+rVV10, 0.35 (39%) in optB88-vdW and 0.16 (18%) in RPBE. On average rev-vdW-DF2 put the 7 from the gas 0.56 eV (77%) too low, the 5 splittings on the surface 0.29 eV (31%) too low and the 3 recombinations 0.28 eV (22%) too high. In rev-vdW-DF2, 29 differences between them of over 0.2 eV (0.87 on average) were 58% off, and 86% had the right sign. So rev-vdW-DF2 missed our pass mark (0.2 eV and 25%, with differences under 50% off and 85% right in sign). RPBE met it. Trends between faces are barely tested. No measured case had a halogen, a precursor or a large ligand, or was on Mo or a silicide."], "members": [{"member": "Ir(111)", "rev-vdW-DF2": 1.28, "r²SCAN+rVV10": 1.44, "optB88-vdW": 1.28, "RPBE": 1.26}, {"member": "Pt(111)", "note": "The top has a moment in r²SCAN+rVV10 that differs from rev-vdW-DF2's by over 2 μB, so that energy may include the slab's own magnetism.", "rev-vdW-DF2": 1.46, "r²SCAN+rVV10": 1.68, "optB88-vdW": 1.44, "RPBE": 1.35}], "agreement": {"margin": 0.05, "all methods but RPBE": {"on_each_member's_sign": {"agree": 2, "disagree": 0}, "on_each_pair's_order": {"agree": 1, "disagree": 0}}, "all methods": {"on_each_member's_sign": {"agree": 2, "disagree": 0}, "on_each_pair's_order": {"agree": 1, "disagree": 0}}, "r²SCAN+rVV10 against rev-vdW-DF2": {"on_each_member's_sign": {"agree": 2, "disagree": 0}, "on_each_pair's_order": {"agree": 1, "disagree": 0}, "mean_difference": 0.19, "mean_absolute_difference_as_percent_of_the_mean_size": 13.9, "mean_absolute_difference_in_changes_between_members_as_percent_of_their_mean_size": 33.3}, "optB88-vdW against rev-vdW-DF2": {"on_each_member's_sign": {"agree": 2, "disagree": 0}, "on_each_pair's_order": {"agree": 1, "disagree": 0}, "mean_difference": -0.01, "mean_absolute_difference_as_percent_of_the_mean_size": 0.7, "mean_absolute_difference_in_changes_between_members_as_percent_of_their_mean_size": 11.1}, "RPBE against rev-vdW-DF2": {"on_each_member's_sign": {"agree": 2, "disagree": 0}, "on_each_pair's_order": {"agree": 1, "disagree": 0}, "mean_difference": -0.065, "mean_absolute_difference_as_percent_of_the_mean_size": 4.7, "mean_absolute_difference_in_changes_between_members_as_percent_of_their_mean_size": 50.0}}}]}